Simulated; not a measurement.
{"formula": "Y2HfCo2", "space_group": "Immm", "property": "magnetic ground state among collinear orders", "method": {"name": "r²SCAN", "program": "dft", "known_error": "On metals of V to Ni other than oxides and halides in our tests, it told rightly whether a magnet has a net moment or is an antiferromagnet in 82 of 96, made strong magnets' net moments 14% too large on average, and gave moments to 13 of 22 that have no magnetic order. Its competing phases and elements may have used any of our builds. Put on one zero, their energies agreed within 0.13 meV per atom in nine of ten, but about one magnetic run in fifty ended in another state."}, "notes": ["The moments are spins alone, and a site's is that within a sphere whose radius is about 0.4 of its atom's shortest bond.", "The values with spin–orbit coupling rest on a further run, with no atom moved and the spins started along c. All the others leave it out.", "r²SCAN puts the magnetic metals Cr, Fe and Co too low in energy beside many of their compounds, so one that has been made can seem unstable, most of all where that element is among its competing phases.", "Plain r²SCAN's moments in the antiferromagnetic metals that we tested were about right where the measured ones are large, but 1 to 2 μB too high where those are about 2 μB or less. Plain r²SCAN also gives moments, small or large, to many metals that have no magnetic order."], "caution": "Some of these results are doubtful; see the notes after them.", "values": {"magnetic_order": "antiferromagnetic", "kind_of_order_is_decided_in_this_method": true, "net_moment_μB_per_formula_unit": 0.0, "site_moments_μB": {"Y": [0.05, -0.05], "Co": [0.82, -0.82]}, "with_spin_orbit": {"sizes_of_spin_moments_μB": {"Co": 0.82}}, "without_it_on_the_same_k_points": {"sizes_of_spin_moments_μB": {"Co": 0.82}}, "list_of_orders": [{"order": "the ground state's order (spins opposed in none of the Co–Co pairs at 3.43 Å, all at 3.80 Å, half at 5.10 Å and all at 5.12 Å)", "energy_meV_per_magnetic_atom": -2.2}, {"order": "spins opposed in all of the Co–Co pairs at 3.43 Å, none at 3.80 Å, half at 5.10 Å and all at 5.12 Å", "energy_meV_per_magnetic_atom": -1.1}, {"order": "parallel spins on Co", "energy_meV_per_magnetic_atom": 0}, {"order": "spins opposed in none of the Co–Co pairs at 3.43 Å, none at 3.80 Å, all at 5.10 Å and none at 5.12 Å", "energy_meV_per_magnetic_atom": 1.5}]}, "structure": {"cell": {"a": 3.821, "b": 5.714, "c": 9.353}, "sites": [["Y", "4i", 0, 0, 0.2981], ["Hf", "2b", 0, 0.5, 0.5], ["Co", "4g", 0, 0.2993, 0]], "relaxed_in": "r²SCAN", "starting_structure": "a calculated one from the Alexandria database"}, "ground_state": {"method": "r²SCAN", "program": "dft", "energy_above_hull_meV_per_atom": 142}, "notes_on_the_results": {"notes": ["By their coarse meshes of k-points, the list's energies can be several meV off.", "Spins are parallel out to 3.42 Å, and opposed in all of the Co–Co pairs at 3.82 Å and in all at 4.46 Å. The spins form alternating (101) layers, 3.5 Å apart.", "This is the lowest state found from 11 collinear starts. The list's distances and energies, per Co, are from rougher runs with fewer k-points, on the structure relaxed from parallel spins. With the two compared states relaxed and with the full k-points, this state lies 4.9 meV per Co below the state whose large Co spins are parallel. The list leaves out further states, from +10.0 up."]}}